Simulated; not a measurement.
{"formula": "TlMnSnCl5", "space_group": "C2/c", "property": "altermagnetism and spin splitting", "method": {"name": "r²SCAN+U+rVV10 (U = 1.7 eV on Mn)", "program": "dft", "known_error": "Its classing of a given order agreed with a second analysis for all 137 antiferromagnets in our tests, so it is as sure as the calculated order and structure."}, "notes": ["The values leave out spin–orbit coupling.", "The remaining notes are on the crystal's structure and ground state.", "In our tests on five chlorides and bromides, the gap in r²SCAN with a U was up to 1.5 eV too narrow.", "With spin–orbit coupling a gap in r²SCAN+U+rVV10 is usually too narrow, so it needn't be nearer the real one than the gap without.", "r²SCAN+U+rVV10 can choose the wrong magnetic order, or give one to a crystal that really has none."], "values": {"is_altermagnet": false, "largest_spin_moment_within_a_sphere_μB": 4.33}, "structure": {"cell": {"a": 8.865, "b": 12.291, "c": 9.603, "beta": 112.49}, "sites": [["Tl", "4e", 0, 0.3531, 0.25], ["Mn", "4e", 0, 0.6813, 0.25], ["Sn", "4a", 0, 0, 0], ["Cl", "4e", 0, 0.1052, 0.25], ["Cl", "8f", 0.1281, 0.209, 0.6248], ["Cl", "8f", 0.1744, 0.4279, 0.9532]], "relaxed_in": "r²SCAN+U+rVV10 (U = 1.7 eV on Mn)", "starting_structure": "a calculated one from the Alexandria database"}, "ground_state": {"method": "r²SCAN+U+rVV10", "program": "dft", "energy_above_hull_meV_per_atom": 92, "magnetic_order": "antiferromagnetic"}, "notes_on_the_results": {"notes": ["In the calculated order, spins are opposed in all of the Mn–Mn pairs at 5.41 Å and in all at 6.55 Å. The real crystal's pattern can be another.", "It isn't an altermagnet, since an inversion takes one spin's atoms to the other's, which makes the two spins' bands the same at every k-point. None of the orders that were searched is one."]}}